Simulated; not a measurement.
{"formula": "RbKCd3O4", "space_group": "Cm", "property": "relaxed structure and formation energy", "method": {"name": "r²SCAN", "program": "dft", "known_error": "On oxides and halides in our tests, it missed measured formation enthalpies by 0.07 eV per atom and volumes by 1% on average. Its competing phases and elements may have used any of our builds. Put on one zero, their energies agreed within 0.13 meV per atom in nine of ten, but about one magnetic run in fifty ended in another state."}, "notes": ["A learned potential took the relaxation's first steps, and DFT finished it. No distortion of lower symmetry was looked for, except any that an order of spins or orbitals brings, so the crystal may be unstable against one.", "The hull is built from a list of measured and predicted phases of these elements, in the same method. Most of those were relaxed by a learned potential and then loosely by DFT, which in a few left the potential's cell as it was.", "A label such as Cd1 counts that element's sites, in the structure's order.", "The formation energy is relative to bcc Rb, bcc K, hcp Cd and O₂ molecules.", "Our list of phases has no other structure of this formula, so none was compared.", "The gap of an oxide of Zn, Cd, In or tetravalent Sn in r²SCAN is often half the real one."], "structure": {"cell": {"a": 12.614, "b": 3.731, "c": 9.218, "beta": 129.33}, "sites": [["Rb", "2a", 0, 0, 0], ["K", "2a", 0.353, 0, 0.5212], ["Cd", "2a", 0.1677, 0, 0.795], ["Cd", "2a", 0.5865, 0, 0.3858], ["Cd", "2a", 0.7886, 0, 0.1493], ["O", "2a", 0.1455, 0, 0.5449], ["O", "2a", 0.3699, 0, 0.1146], ["O", "2a", 0.6013, 0, 0.8419], ["O", "2a", 0.7022, 0, 0.2839]], "relaxed_in": "r²SCAN", "before_relaxation": {"source": "a calculated one, made by putting other elements into a structure from the Materials Project or the Crystallography Open Database and relaxing it with the learned potential PET-OMat", "space_group": "Cm", "cell": {"a": 13.127, "b": 3.767, "c": 9.44, "beta": 130.9}, "sites": [["Rb", "2a", 0, 0, 0], ["K", "2a", 0.357, 0, 0.5182], ["Cd", "2a", 0.1753, 0, 0.7983], ["Cd", "2a", 0.5993, 0, 0.3984], ["Cd", "2a", 0.7891, 0, 0.1523], ["O", "2a", 0.1752, 0, 0.5685], ["O", "2a", 0.3781, 0, 0.1358], ["O", "2a", 0.6068, 0, 0.8381], ["O", "2a", 0.6992, 0, 0.2778]]}}, "values": {"formation_energy_eV_per_atom": -1.236, "energy_above_hull_meV_per_atom": 34, "cohesive_energy_eV_per_atom": 3.03, "band_gap_eV": 0.82, "gap_is_direct": true, "least_direct_gap_eV": 0.82, "density_g_per_cm3": 5.2, "volume_Å3_per_atom": 18.64, "magnetic_order": "none", "dimensions_of_bonding": 3, "is_polar": true, "nearest_neighbours_Å": {"Cd–O": 2.11, "K–O": 2.57, "Rb–O": 2.89}, "neighbours": {"Rb": "6 O (2 at 2.89, 2 at 3.08 and 2 at 3.10 Å)", "K": "4 O (2 at 2.57, 1 at 2.61 and 1 at 2.76 Å) [KO₄, with angles of 81, 93, 115 and 132°]", "Cd1 and Cd3": "4 O at 2.11 to 2.38 Å [CdO₄, with angles of 90 to 130°]", "Cd2": "4 O (1 at 2.18, 2 at 2.19 and 1 at 2.25 Å) [CdO₄ tetrahedron, angles 101 to 117°]", "O1": "3 Cd (1 at 2.14 and 2 at 2.19 Å) and 1 K at 2.76 Å", "O2": "4 Cd (3 at 2.25 and 1 at 2.38 Å) and 2 Rb at 3.08 Å", "O3": "3 Cd (2 at 2.20 and 1 at 2.26 Å), 1 K at 2.61 Å and 2 Rb at 3.10 Å", "O4": "2 Cd at 2.11 and 2.18 Å (172° apart), 2 K at 2.57 Å and 2 Rb at 2.89 Å"}, "shortest_distances_of_other_pairs_Å": {"Cd–Cd": 3.19, "K–Cd": 3.32, "Rb–Cd": 3.5, "Rb–Rb": 3.73, "K–K": 3.73, "Rb–K": 3.97}, "lowest_mixture_of_other_formulas": [{"formula": "Rb2K2Cd3O5", "space_group": "P-1", "share_of_atoms": 0.667, "formation_energy_eV_per_atom": -1.276, "structure_is_by_analogy": true}, {"formula": "CdO", "space_group": "Fm-3m", "share_of_atoms": 0.333, "formation_energy_eV_per_atom": -1.257, "structure_is_from": "the Materials Project"}], "energy_above_that_mixture_meV_per_atom": 34}, "notes_on_the_results": {"notes": ["Through their 4 O, Cd1 and Cd3 each share edges with 2 Cd, and corners with 5 Cd (Cd–O–Cd 101 to 172°). Through its 4 O, Cd2 shares corners with 8 Cd (Cd–O–Cd 101 to 172°). That count leaves out Rb and K.", "No moments survive from a start with parallel spins.", "The band gap is direct, at Γ."]}, "run_times": {"relaxation_and_ground_state": ["The learned potential PET-MAD, first guess at the structure, which DFT may not use (9 atoms): 9 s on 4 vCPUs (AMD EPYC).", "r²SCAN single point, 3 runs (9 atoms): from 11 s (60 k-points, spin-polarised) to 14 s (240 k-points) on 4 vCPUs (AMD EPYC), summing to 38 s.", "r²SCAN relaxation (9 atoms, 120 k-points, 6 steps): 16 s on 16 vCPUs (Intel Xeon).", "r²SCAN single point with band energies (9 atoms, 160 k-points, bands at 225 k-points): 11 s on 16 vCPUs (Intel Xeon).", "r²SCAN single point with band energies (9 atoms, 160 k-points, bands at 6 k-points): 10 s on 4 vCPUs (AMD EPYC).", "Together these used 11 vCPU-minutes."]}}